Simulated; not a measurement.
{"formula": "CaAu2F12", "space_group": "C2", "property": "Seebeck coefficient against doping and temperature", "of": {"carriers": "electrons"}, "method": {"name": "Boltzmann equation at a constant relaxation time, on r²SCAN's bands with spin–orbit coupling and without rVV10", "program": "The DFT code and BoltzTraP2 26.3.1", "known_error": "In our only tests with gaps over 1 eV in r²SCAN, on three oxides and TiCoSb, whose gaps reach 2.2 eV, it fell short of all 14 measured coefficients, typically by a third. Our checks add no k-points between the lines that a note describes, so a value can occasionally be off by several times what they show, above all where many bands cross near an edge, as in a supercell."}, "notes": ["Each mass is that of one parabolic band with as many electrons and the same conductivity or Seebeck coefficient.", "The values without an axis are for grains of all orientations side by side. In so low a symmetry the axes are the conductivity's principal ones, which are found anew at each doping and temperature.", "While one sign of carrier conducts, the coefficient depends on how the relaxation time changes with energy, and not on its length. The second set of values has scattering in proportion to the density of states, which in doped crystals missed measurements by more, nearly always falling short, and sometimes had the wrong sign.", "Doping only moves the Fermi level in the static crystal's bands, which is crude at 10²¹ per cm³. Phonon drag and polarons are left out, and whether the crystal can be so doped or so heated isn't calculated.", "The remaining notes are on the crystal's structure and ground state.", "In our tests on compounds of Rh, Ir, Pd, Pt or Au with oxygen or a halogen, the gap in r²SCAN+rVV10 was typically 30 to 50% narrower than HSE06's, which may itself be too wide."], "caution": "Some of these results are doubtful; see the notes after them.", "structure": {"cell": {"a": 5.104, "b": 8.717, "c": 9.591, "beta": 100.35}, "sites": [["Ca", "2a", 0, 0, 0], ["Au", "4c", 0.0849, 0.6629, 0.2642], ["F", "4c", 0.0921, 0.5033, 0.8614], ["F", "4c", 0.1221, 0.8126, 0.8616], ["F", "4c", 0.146, 0.1734, 0.8567], ["F", "4c", 0.1865, 0.6542, 0.6277], ["F", "4c", 0.2171, 0.0135, 0.6218], ["F", "4c", 0.2414, 0.32, 0.6213]], "relaxed_in": "r²SCAN+rVV10", "starting_structure": "a guess, made by putting other elements into another crystal's structure, and relaxing or resizing it with learned potentials"}, "values": {"net_doping_per_cm3": [1e+18, 1e+19, 1e+20, 1e+21], "seebeck_coefficient_microvolt_per_K": {"300 K": [-749, -551, -354, -165], "600 K": [-816, -617, -419, -221], "900 K": [-847, -649, -450, -251]}, "seebeck_coefficient_with_scattering_by_density_of_states_microvolt_per_K": {"300 K": [-670, -472, -276, -100], "600 K": [-768, -570, -372, -177], "900 K": [-813, -614, -416, -218]}, "seebeck_coefficient_by_axis_microvolt_per_K": {"best conducting": {"300 K": [-741, -543, -346, -159], "600 K": [-813, -615, -416, -219], "900 K": [-847, -649, -451, -252]}, "second": {"300 K": [-747, -548, -351, -162], "600 K": [-812, -613, -415, -216], "900 K": [-843, -645, -446, -247]}, "third": {"300 K": [-786, -587, -389, -190], "600 K": [-829, -631, -432, -232], "900 K": [-852, -654, -455, -255]}}, "conductivity_over_relaxation_time_1e18_per_ohm_m_s": {"300 K": [0.0041, 0.041, 0.4, 3.4], "600 K": [0.0021, 0.021, 0.21, 1.9], "900 K": [0.0013, 0.013, 0.13, 1.2]}, "conductivity_over_relaxation_time_by_axis_1e18_per_ohm_m_s": {"best conducting": {"300 K": [0.0073, 0.073, 0.71, 5.9], "600 K": [0.0035, 0.035, 0.35, 3.2], "900 K": [0.0022, 0.022, 0.22, 2.0]}, "second": {"300 K": [0.0033, 0.033, 0.32, 2.7], "600 K": [0.0016, 0.016, 0.16, 1.5], "900 K": [0.00099, 0.0098, 0.098, 0.91]}, "third": {"300 K": [0.0018, 0.018, 0.18, 1.7], "600 K": [0.0011, 0.011, 0.11, 1.0], "900 K": [0.00071, 0.0071, 0.071, 0.67]}}, "fermi_level_above_the_conduction_band_bottom_eV": {"300 K": [-0.17, -0.11, -0.05, 0.02], "600 K": [-0.4, -0.28, -0.16, -0.04], "900 K": [-0.66, -0.48, -0.3, -0.12]}, "conductivity_mass_in_electron_masses": {"300 K": [6.8, 6.8, 7.0, 8.2], "600 K": [13, 13, 14, 15], "900 K": [22, 22, 22, 23]}, "seebeck_mass_in_electron_masses": {"300 K": [7.2, 7.2, 7.2, 7.0], "600 K": [6.1, 6.0, 6.0, 5.7], "900 K": [5.2, 5.2, 5.1, 4.9]}, "highest_power_factor_over_relaxation_time_1e10_W_per_m_K2_s": {"300 K": 9.5, "600 K": 9.2, "900 K": 7.6}, "doping_at_that_power_factor_per_cm3": {"300 K": 8e+20, "600 K": 1e+21, "900 K": 1e+21}, "seebeck_coefficient_at_that_power_factor_microvolt_per_K": {"300 K": -183, "600 K": -221, "900 K": -251}, "gap_of_these_bands_eV": 2.47}, "ground_state": {"method": "r²SCAN+rVV10", "program": "dft", "energy_above_hull_meV_per_atom": 0, "magnetic_order": "none"}, "notes_on_the_results": {"notes": ["The electrons are so heavy that they may hop rather than move in bands, which the calculation assumes.", "The bands have a gap of 2.47 eV, against a gap of 2.48 eV without spin–orbit coupling.", "Within 0.3 eV of their bottom, the conduction bands have minima at the zone-boundary point k = (0, 1, 0) (one valley), at the zone-boundary point k = (0.5, 0.5, 0) (one valley, 0.03 eV higher), at the zone-boundary point k = (0.5, 0.5, 0) (one valley, 0.03 eV higher), at a point near k = (0.62, 0.02, −0.63) (2 valleys, 0.11 eV higher) and further off at other points. Here k is in the reciprocal axes of the conventional cell. Valleys with a barrier of under 15 meV between them count as one. Where two bands cross, the interpolation can make the crossing look like a valley.", "The sums count the calculated bands' states within 1.2 eV of the band edges, with BoltzTraP2's limit on the Fermi function's argument (fd._FD_XMAX) set to 60. For the second set, our script finds the mean squared velocity at each energy in bins of 0.005 meV, on up to eight randomly shifted k-meshes.", "BoltzTraP2 interpolated the bands from 1,172 k-points that symmetry leaves distinct, and misses further points near the edges by about 1 meV. The crystal's lattice planes lie up to 9.4 Å apart, so each k-point near a band edge was put on a line of 16 across the zone, at right angles to those planes. As a check, the sums were repeated with lines of half as many, and with a Fourier series that is smoother from one line to the next, each time with other random shifts. That changes the given tables of Seebeck coefficients and conductivities by 3% or less, with a coefficient's size taken as at least 86 μV/K and at most 500.", "The highest power factor is sought among the dopings of 10¹⁷ to 10²¹ per cm³ that give the coefficient the carriers' own sign, and leave the Fermi level within 0.5 eV of the gap. At 600 and 900 K it is still rising at one of those limits.", "The remaining notes are on the crystal's structure and ground state.", "The crystal's relaxation began in space group P1 with 15 atoms in the primitive cell, and ended within 0.03 Å of the higher symmetry of space group C2.", "An estimate puts this formula's other structure higher. It rests on a stored DFT result in the DFT code's r²SCAN, shifted by a fit to the scale of the DFT code's r²SCAN+rVV10. Only the shift depends on a structure that a learned potential relaxed."]}, "run_times": {"this_property": ["r²SCAN single point (15 atoms, 60 k-points): 28 s on 4 vCPUs (AMD EPYC).", "r²SCAN single point (15 atoms, 224 k-points): 22 s on 16 vCPUs (AMD EPYC).", "r²SCAN single point with band energies, 2 runs (15 atoms, 60 k-points): 12 s (bands at 37 k-points) and 18 s (bands at 133 k-points) on 16 vCPUs (AMD EPYC).", "r²SCAN+SOC single point with band energies, 2 runs (15 atoms, 60 k-points): 64 s (bands at 78 k-points) and 95 s (bands at 114 k-points) on 16 vCPUs (Intel Xeon).", "r²SCAN+SOC single point with band energies, 5 runs (15 atoms, 60 k-points): from 2.6 min (bands at 206 k-points) to 3.7 min (bands at 205 k-points) on 16 vCPUs (Intel Xeon), summing to 15 min.", "BoltzTraP2, band interpolation and Boltzmann transport, 3 runs (15 atoms, 28 bands): from 35 s (588 irreducible k-points) to 57 s (1,172 irreducible k-points) on 4 vCPUs (AMD EPYC), summing to 2.3 min.", "BoltzTraP2, band interpolation and search for valleys (15 atoms, 28 bands, 152 irreducible k-points): 4 s on 4 vCPUs (AMD EPYC).", "Together these used 5.2 vCPU-hours."]}}